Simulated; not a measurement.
{"subject": "Segregation of Si in place of Al to the coincidence interface of RuAl(110) with O-terminated α-quartz SiO2(0001)", "series": ["Guests in place of Al at the coincidence interface of RuAl(110) with O-terminated α-quartz SiO2(0001), in which the guest changes", "Si in place of Al at the interfaces of RuAl (CsCl type), in which the other material or the faces that meet changes"], "method": "Plane-wave PAW r²SCAN, at a cutoff of 540 eV, with no spin–orbit coupling, zero-point energy or entropy. The periodic cell has 234 sites and one guest for every 1.26 nm² of the interface, 8.4 Å from its images. Its size is fixed, and its second interface, whose atoms are held, is 13.8 Å away across the RuAl. The learned potential PET-MAD proposed forms at the interface from 77 starts. r²SCAN relaxed 9 of those forms, mostly the likeliest to be lowest. The perfect crystal, in a cell of 128 sites, was searched likewise. Throughout, the perfect crystal included, the guest replaces one Al atom. It may prefer another sort of site, which isn't compared here. A guest beside a vacancy wasn't tried, and a large one may lie lower there. Nor was it tried on the sites of the SiO2 or inside that, where it may lie lower. Relaxations ran to 0.015 eV/Å, looser than the program's default, on 3 k-points with a Gaussian smearing of 0.25 eV. Each energy is a single point on 19 k-points, at a smearing of 0.15 eV, with a search for lower electronic states, extrapolated to no smearing. In those the program solves a few k-points and interpolates to the rest, which isn't its default, and the search's trials take a coarser mesh. The other cells' meshes are about as dense. The other methods are such single points on r²SCAN's lowest structures, scaled to their own volume of RuAl: PBEsol (510 eV, lengths × 0.9975) and RPBE (510 eV, lengths × 1.0131). Neighbours are an element's atoms up to 1.25 times as far as its nearest. A segregation energy is a form's energy less that of the guest's lowest form in the perfect crystal, so a negative one means that the interface binds it. Whether the guest would dissolve or precipitate isn't tested.", "known_errors": "In our tests on 6 cases at interfaces, twice the area moved the lowest segregation energy by 0.04 eV on average (8% of the mean size, and at most 0.11 eV), and the change in the work of separation by 0.07 eV on average (8% of the mean size, and at most 0.18 eV). Harder searches on other potentials found a form over 0.05 eV lower, in the bulk or at the interface, in none of 20 random cases, and on the faces in 4 of 20. None of those tests had a compound wire or SiO2. ", "lab_check": "Too few measurements could be compared to pass or fail our segregation energies at interfaces. Against the only one, a loosely measured enthalpy at Al's interface with Al₂O₃, r²SCAN bound the guest too weakly, by 57% of the measured size.", "clean_interface": {"method": "r²SCAN", "surface_cells_of_wire_and_partner": [10, 6], "angle_between_their_shortest_lattice_vectors_deg": 0.0, "wire_strain_percent": 0, "partner_principal_strains_percent": [1.1, -1.0], "wire_thickness_A": 13.8, "partner_thickness_A": 10.7, "wire_atoms_in_a_full_layer": 20, "wire_atoms_added_at_the_interface": 12, "wires_outer_layers": [{"atoms": 12, "spacing_from_the_partners_first_layer_A": 1.12}], "pairs_across_the_interface": {"Al-O": {"shortest_A": 1.73, "within_2.24_A": {"pairs_per_nm2": 15.1, "mean_A": 1.89}}, "Al-Si": {"shortest_A": 2.64, "within_2.78_A": {"pairs_per_nm2": 0.8, "mean_A": 2.64}}, "Ru-O": {"shortest_A": 2.17, "within_2.54_A": {"pairs_per_nm2": 1.6, "mean_A": 2.18}}, "Ru-Si": {"shortest_A": 3.04, "within_3.08_A": {"pairs_per_nm2": 0.8, "mean_A": 3.04}}}, "work_of_separation_J_m2": 6.27, "parted_face": "The faces keep the interface's own arrangement or number of atoms, so they aren't both perfect.", "work_of_adhesion_against_a_perfect_face_J_m2": 5.44, "work_of_parting_one_layer_within_the_wire_J_m2": 3.55, "bonds_that_the_partners_bare_face_formed_A": {"O-O": [1.61, 1.61, 1.61, 1.61, 1.61, 1.62]}, "partner": "Every layer of it has distorted, by 0.17 to 1.03 Å.", "doubts": ["Some of these results are doubtful; see the notes after them."], "found_by": "learned potentials' searches over translations and the number of the wire's formula units, with the lowest forms relaxed in r²SCAN. The orientation and termination were chosen, and the interface was kept sharp.", "antisites": "The clean interface already has Ru on sites of the crystal's Al (2.4 to 2.6 Å from the plane). Sites here are named by their atoms in the clean cell. So a guest or vacancy in such an atom's place is really on the other sublattice, and its binding includes that antisite's removal, while the other element in its place restores the crystal's order.", "notes_on_the_results": {"doubts": ["It has an electronic state 0.10 eV a cell below the one in which it was relaxed."]}}, "doubts": ["Some of these results are doubtful; see the notes after them."], "in_the_perfect_crystal": [{"form": "in place of Al", "r²SCAN": {"site_without_the_guest": {"neighbours": "8 Ru at a mean 2.58 Å and 6 Al at a mean 2.98 Å", "Voronoi_volume_A3": 13.3}, "guest_to_neighbours_A": {"Ru": [2.52, 2.52, 2.52, 2.53, 2.53, 2.53, 2.53, 2.53], "Al": [3.02, 3.02, 3.02, 3.02, 3.02, 3.02]}, "guest_Voronoi_volume_A3": 12.7, "largest_move_of_the_host_A": 0.06, "guest_Bader_charge_e": 0.58}}], "at_the_interface": [{"form": "in place of Al, 2.6 Å from the plane", "such_places_per_nm2": 0.79, "r²SCAN": {"site_without_the_guest": {"neighbours": "7 Ru at a mean 2.57 Å and 6 Al at a mean 3.06 Å", "Voronoi_volume_A3": 14.6}, "guest_to_neighbours_A": {"Ru": [2.4, 2.41, 2.45, 2.47, 2.52, 2.52, 2.6], "Al": [2.88, 2.93, 3.01, 3.26, 3.51]}, "guest_Voronoi_volume_A3": 14.1, "largest_move_of_the_host_A": 0.68, "guest_Bader_charge_e": 0.59, "segregation_energy_eV": 0.0}}, {"form": "in place of Al, 2.6 Å from the plane", "such_places_per_nm2": 0.79, "r²SCAN": {"site_without_the_guest": {"neighbours": "7 Ru at a mean 2.55 Å, 6 Al at a mean 3.18 Å and 2 O at a mean 3.56 Å", "Voronoi_volume_A3": 14.6}, "guest_to_neighbours_A": {"Ru": [2.37, 2.44, 2.45, 2.46, 2.48, 2.5, 2.63], "Al": [2.88, 2.91, 2.91, 3.49, 3.59]}, "guest_Voronoi_volume_A3": 13.7, "largest_move_of_the_host_A": 0.15, "guest_Bader_charge_e": 0.64, "segregation_energy_eV": 0.01}}, {"form": "in place of Al, 2.8 Å from the plane", "such_places_per_nm2": 0.79, "r²SCAN": {"site_without_the_guest": {"neighbours": "6 Ru at a mean 2.55 Å, 6 Al at a mean 2.84 Å and 1 O at a mean 3.23 Å", "Voronoi_volume_A3": 13.8}, "guest_to_neighbours_A": {"Ru": [2.36, 2.39, 2.47, 2.51, 2.52, 2.68], "Al": [2.62, 2.72, 2.89, 2.96, 2.97, 2.99]}, "guest_Voronoi_volume_A3": 13.2, "largest_move_of_the_host_A": 0.1, "guest_Bader_charge_e": 0.27, "segregation_energy_eV": 0.06}}, {"form": "in place of Al, 2.8 Å from the plane", "such_places_per_nm2": 0.79, "r²SCAN": {"site_without_the_guest": {"neighbours": "6 Ru at a mean 2.55 Å, 6 Al at a mean 2.83 Å and 1 O at a mean 3.23 Å", "Voronoi_volume_A3": 13.7}, "guest_to_neighbours_A": {"Ru": [2.37, 2.4, 2.46, 2.49, 2.53, 2.68], "Al": [2.67, 2.73, 2.88, 2.88, 2.95, 3.0], "O": [3.27]}, "guest_Voronoi_volume_A3": 13.1, "largest_move_of_the_host_A": 0.09, "guest_Bader_charge_e": 0.26, "segregation_energy_eV": 0.08}}, {"form": "in place of Al, 2.6 Å from the plane (the roomiest site)", "such_places_per_nm2": 0.79, "r²SCAN": {"site_without_the_guest": {"neighbours": "7 Ru at a mean 2.65 Å and 5 Al at a mean 3.15 Å", "Voronoi_volume_A3": 17.2}, "guest_to_neighbours_A": {"Ru": [2.44, 2.46, 2.48, 2.48, 2.51, 2.55], "Al": [2.84, 2.95, 3.03, 3.22]}, "guest_Voronoi_volume_A3": 16.2, "largest_move_of_the_host_A": 0.08, "guest_Bader_charge_e": 0.48, "segregation_energy_eV": 0.15}}, {"form": "in place of Al, 2.6 Å from the plane", "such_places_per_nm2": 0.79, "r²SCAN": {"site_without_the_guest": {"neighbours": "7 Ru at a mean 2.65 Å and 5 Al at a mean 3.10 Å", "Voronoi_volume_A3": 17.1}, "guest_to_neighbours_A": {"Ru": [2.44, 2.46, 2.46, 2.53, 2.53, 2.53], "Al": [2.9, 2.93, 3.01, 3.14, 3.61]}, "guest_Voronoi_volume_A3": 16.1, "largest_move_of_the_host_A": 0.08, "guest_Bader_charge_e": 0.47, "segregation_energy_eV": 0.19}}, {"form": "in place of Al, 0.8 Å from the plane (the tightest site)", "such_places_per_nm2": 0.79, "r²SCAN": {"site_without_the_guest": {"neighbours": "3 O at a mean 1.99 Å", "Voronoi_volume_A3": 12.7}, "guest_off_that_site_A": 0.92, "guest_to_neighbours_A": {"O": [1.7], "Ru": [2.26, 2.31, 2.58]}, "guest_Voronoi_volume_A3": 14.3, "largest_move_of_the_host_A": 0.51, "guest_Bader_charge_e": 1.15, "segregation_energy_eV": 1.45}}], "lowest_form": {"segregation_energy_eV": {"r²SCAN": 0.0, "PBEsol": 0.0, "RPBE": -0.05}, "agreement": "In r²SCAN, PBEsol and RPBE the value is within 0.05 eV of zero."}, "cohesion": {"method": "The cell is parted between its two materials by 13 Å of vacuum, with a dipole correction, and relaxed. The change in the work of separation is the guest's energy on the faces less that in its lowest form at the interface (Rice and Wang's measure), so a positive one strengthens it and a negative one embrittles it. This is ideal brittle parting, with no plasticity, and it matters only as far as the guest gathers there. r²SCAN relaxed 7 of the potential's forms on the faces. The two materials stay joined at the cell's second interface.", "lab_check": "This sort missed its lab check, of the sign of a guest's effect on adhesion. With the guest in the lowest form that counted on either face, r²SCAN (in some cases r²SCAN+rVV10) had the right sign in 12 of 13 cases where it lowers a measured adhesion, and in 6 of 11 where it raises one (3 of 11 before we found values on oxides' faces unsound, and stopped counting them). With the guest kept on the wire's face those were 9 of 13 and 9 of 11. Most of the measurements are loose, and a bare face can be far more reactive than a real one.", "doubts": ["The bare oxygen-rich face is far more reactive than a real one, and the lowest way of pairing its oxygens wasn't searched for.", "Some of these results are doubtful; see the notes after them."], "with_the_guest_on_the_face_of_the_wire": {"form": "in place of Al, 2.2 Å beneath the outermost plane of the face of RuAl", "r²SCAN": {"site_without_the_guest": {"neighbours": "7 Ru at a mean 2.56 Å and 5 Al at a mean 2.95 Å", "Voronoi_volume_A3": 14.8}, "guest_to_neighbours_A": {"Ru": [2.39, 2.4, 2.43, 2.49, 2.49, 2.55, 2.55], "Al": [2.9, 2.9, 3.02, 3.2, 3.2]}, "guest_Voronoi_volume_A3": 13.7, "largest_move_of_the_host_A": 0.24, "guest_Bader_charge_e": 0.68, "change_in_work_function_eV": -0.01, "segregation_energy_eV": 0.04}, "change_in_work_of_separation_eV_per_guest": {"r²SCAN": 0.03, "PBEsol": 0.06, "RPBE": 0.07}, "at_this_coverage": {"r²SCAN": {"J_m2": 0.0, "percent_of_the_clean_work": 0.1}}, "agreement": "In PBEsol and RPBE it raises the work of this parting, which may not be the easiest. In r²SCAN the value is within 0.05 eV of zero. They span 0.04 eV, or 57% of the largest."}, "with_the_guest_on_the_face_of_the_other_material": "No value is given. That parting may be the easier one.", "notes_on_the_results": {"doubts": ["In r²SCAN and RPBE, on the faces, the cell without the guest is magnetic, which may be an artefact.", "The clean RuAl parts more easily within itself, so this isn't where the joint would break, and its own atoms may also gain by staying on the other face.", "So its faces are metastable, and the value of a guest that disturbs them is unsure by up to about 1.3 eV."]}}, "structure": {"about": "The lowest form at the interface, relaxed in r²SCAN, in Å, from the guest outwards. The interface is normal to z.", "cell": [[0.0, 8.436, 0.0], [-14.914, 0.0, 0.0], [-0.48, -0.466, 24.499]], "atoms": "Si 0.00 0.00 0.00; Ru 1.33 -0.03 -2.00; Ru -1.48 -0.31 1.87; Ru 1.34 2.03 0.22; Ru 1.33 -2.08 0.08; Ru -1.57 1.96 0.12; Ru -1.69 -0.06 -1.87; Ru -1.54 -2.09 0.02; Al -0.12 2.04 -2.03; Al 2.93 0.06 -0.08; Al -0.11 -2.15 -2.10; Al 0.05 -2.36 2.25; Ru -3.39 -0.06 0.21; Al -0.08 2.84 2.05; Al 2.72 -1.48 2.08; O 1.31 -1.60 3.43; Al 2.87 2.05 -1.97; Al 2.92 1.84 2.19; Al 2.86 -2.14 -2.03; Al -0.16 -0.06 -4.12; Ru -0.20 -4.18 0.04; Al -2.82 2.03 2.38; Al -3.14 2.03 -1.95; O 2.86 0.20 3.10; Al -3.13 -2.19 -2.00; Al -3.13 -2.17 2.05; O -2.73 0.59 3.48; O -1.37 2.67 3.41; Si 1.85 -0.32 4.30; Ru 4.23 -2.12 0.25; Ru 1.36 2.04 -4.10; Ru 1.36 4.15 -1.99; Ru 4.40 -0.06 -2.03; Ru -1.64 2.05 -4.07; Ru 1.37 -2.17 -4.13; Ru -1.62 4.14 -2.00; Ru -1.63 -2.20 -4.08; Ru 4.46 2.09 0.24; O 0.78 0.76 4.81; Al 2.86 -0.06 -4.10; Ru -2.76 4.17 0.29; Al 2.82 4.15 0.15; Ru -4.65 -0.08 -1.98; O 0.13 -3.93 3.18; Ru -4.65 2.08 0.33; Al -3.09 -0.08 -4.12; Ru -4.69 -2.29 0.15; O 3.09 2.90 3.57; Si -3.57 -0.43 4.39; O -4.28 -1.53 3.40; Al 5.82 -0.12 0.16; Al -0.09 4.15 -4.12; Si -0.80 3.86 4.36; Ru -5.98 -0.11 0.15; O -2.59 -1.15 5.46; O 2.66 -0.87 5.58; Ru -4.55 3.88 1.94; Ru 4.26 4.17 -2.01; Ru 4.33 2.04 -4.12; Si 0.55 1.78 6.08; Ru 1.37 -0.08 -6.21; Ru 4.34 -2.17 -4.11; Ru -4.54 4.12 -1.82; O 0.13 3.24 5.52; Ru -1.64 -0.07 -6.22; O -1.93 -3.62 4.97; Ru -4.61 2.00 -4.05; Al 5.81 2.06 -2.05; Al 5.82 -2.17 -1.96; Ru -4.61 -2.17 -4.06; Al 2.84 4.15 -4.16; Al -0.11 2.02 -6.24; Al 5.65 -2.49 2.21; Al -0.16 -2.17 -6.22; Al -3.16 4.14 -4.11; Al -5.94 -1.88 2.40; O 3.45 -3.24 4.80; Al -6.11 2.07 -1.96; Al -6.14 -2.22 -2.00; Si -2.01 -2.49 6.14; Al -6.44 1.38 2.25; O -4.69 0.42 5.19; O 5.84 -1.53 3.64; Si 4.16 3.87 4.23; O -0.51 -2.28 6.71; Al 5.77 -4.18 -0.06; Al 2.81 2.04 -6.22; Al 6.16 2.87 2.20; O -0.66 1.26 7.01; Al 5.84 -0.06 -4.14; Al 2.88 -2.19 -6.26; Al -3.14 2.04 -6.22; Si 3.16 -2.32 6.11; Al -3.10 -2.19 -6.21; Al -6.14 -0.08 -4.13; O 1.93 1.93 6.88; O 5.36 -4.19 3.14; Ru 7.23 2.02 0.15; Al -6.31 4.13 0.12; Ru 4.32 -0.07 -6.21; O -6.83 -0.15 3.27; Ru 7.35 -0.07 -1.94; Ru -1.60 4.12 -6.19; O -3.17 2.04 6.61; O -5.88 -3.52 3.32; Ru 1.33 4.16 -6.24; Ru 7.32 -2.17 0.27; O 5.96 0.80 4.81; Ru -4.59 -0.08 -6.21; Si -4.68 1.76 6.10; O 2.02 -2.95 7.08; O -5.27 2.99 5.20; O 4.92 3.14 5.46; Si 6.83 -0.49 4.31; Si -2.07 1.59 7.74; Al 5.80 4.15 -4.09; Al -0.15 -0.07 -8.27; Si 0.59 -2.74 7.82; Si 5.54 1.78 6.03; Al -6.06 4.14 -4.06; O 4.46 1.13 7.05; O -2.97 -2.99 7.34; O -7.27 2.65 3.45; O 4.55 -2.12 6.91; Si 3.10 1.42 7.87; Si -6.42 3.77 4.34; Ru 4.34 4.13 -6.22; Ru 7.33 2.04 -4.09; Ru 7.31 4.15 -2.00; Ru 7.31 -2.19 -4.09; Ru 1.33 -2.18 -8.35; Ru -1.64 2.02 -8.34; Ru -4.61 4.14 -6.19; Al 5.83 2.03 -6.22; Ru 1.39 2.01 -8.42; Al 5.82 -2.18 -6.21; Al 2.87 -0.09 -8.33; Ru -1.62 -2.18 -8.39; O -2.50 0.23 8.50; Al -6.07 2.03 -6.20; Al -3.12 -0.09 -8.37; O -5.44 -2.49 6.68; O 2.66 0.04 8.57; Al -6.11 -2.18 -6.21; O 0.66 -1.57 8.93; Al -0.14 4.14 -8.36; O -7.38 -1.14 5.62; O -5.60 1.47 7.40; O -1.93 2.80 8.79; Si -4.45 -2.74 7.93; O 0.16 -4.11 8.57; Ru 4.29 2.06 -8.34; Ru 7.33 -0.08 -6.22; Al 2.79 4.16 -8.28; Al -3.01 4.17 -8.21; Ru 4.39 -2.23 -8.41; Si -7.01 -2.54 6.30; Ru -4.59 -2.21 -8.35; Si 1.62 -0.51 9.67; O -7.34 -3.83 5.38; Ru -4.62 2.11 -8.47; O 6.87 2.15 6.86; O 3.30 2.52 9.04; Al 5.76 -0.04 -8.25; O -4.46 -1.46 8.92; Si 5.51 -2.60 8.11; Al -6.02 -0.08 -8.27; Si -3.48 -0.39 9.64; O 0.75 0.69 10.28; Si -0.94 3.77 9.63; Ru 7.32 4.14 -6.15; Ru 1.27 0.00 -10.35; Ru -1.37 -0.14 -10.47; Al -0.19 2.31 -10.31; Al -0.12 -2.45 -10.38; O 7.05 -2.72 7.65; O 5.05 -4.06 8.61; Si -7.06 1.66 8.03; Al 2.77 -2.03 -10.26; O -4.95 -4.04 8.75; O 5.45 -1.53 9.31; Al 5.89 4.11 -8.23; Al -2.98 1.74 -10.38; O -1.72 -3.43 10.29; Al -3.14 -2.02 -10.40; Al -6.19 4.19 -8.20; O -4.35 0.81 10.26; Si 4.09 3.74 9.73; Al 2.94 1.93 -10.65; O -2.68 -1.11 10.83; O 2.42 -1.16 10.89; O -0.29 2.95 10.84; Ru 7.28 -2.13 -8.38; Ru 7.38 2.00 -8.33; Ru 4.42 -0.11 -10.42; O 3.10 -3.58 10.30; Ru 1.56 4.12 -10.51; Ru -4.74 -0.07 -10.44; Ru -1.93 4.14 -10.53; O -7.62 0.29 8.66; Si 0.43 1.68 11.52; Si 6.42 -0.35 9.85; Ru -4.61 3.99 -10.14; Ru 4.37 4.10 -10.23; O -7.00 2.79 9.19; O 5.47 0.75 10.53; O 0.00 1.37 -11.84; Al 5.88 1.98 -10.22; Si -2.11 -2.46 11.54; O -0.42 -1.57 -11.95; Si -5.99 3.85 9.85; Si 2.95 -2.54 11.53; Al -6.02 -2.32 -10.34; Al 5.76 -2.26 -10.68; O 2.36 -2.67 -11.89; O 5.01 3.25 10.98; Al -6.28 2.01 -10.63; Ru 7.29 -0.20 -10.22; Si -4.61 1.74 11.56; O -2.67 -2.78 -11.98; O -2.83 2.49 -12.02; O 2.17 2.69 -12.13; O -5.19 3.16 11.05; O 4.67 1.92 -11.70; O -6.88 -3.38 10.47; Si 5.34 1.85 11.68; O 4.76 -1.72 -12.11; O -5.21 -1.67 -11.94; O -5.23 1.47 -11.99; Ru 7.31 4.14 -10.31; O -7.49 -0.90 10.98; Si -7.00 -2.28 11.63; O 7.11 2.38 -11.81; O 7.35 -2.29 -11.68"}, "notes_on_the_results": {"doubts": ["In r²SCAN, at the interface, the final single point has forces of up to 0.26 eV/Å, so the form may lie somewhat lower.", "In r²SCAN and RPBE, at the interface, the cell without the guest is magnetic, which may be an artefact."]}, "run_times": ["relaxations with the learned potential PET-MAD, which propose the guest's sites, 3 runs (128 to 234 atoms): 74 to 759 s each on 16 vCPUs (AMD EPYC, Intel Xeon).", "r²SCAN relaxation, 2 runs (128 atoms): 159 to 219 s each on 8 vCPUs (AMD EPYC).", "r²SCAN single point, with a search for lower electronic states, in the DFT code, 5 runs (128 to 234 atoms): 33 to 133 s each on one H100.", "r²SCAN single point, with a search for lower electronic states, in the DFT code (128 atoms): 35 s on one H200.", "PBEsol stresses of the perfect crystal, for its lattice, in the DFT code (2 atoms): 5 s on 16 vCPUs (AMD EPYC).", "PBEsol single point, with a search for lower electronic states, in the DFT code, 2 runs (128 atoms): 22 to 25 s each on one H200.", "RPBE stresses of the perfect crystal, for its lattice, in the DFT code (2 atoms): 5 s on 16 vCPUs (AMD EPYC).", "RPBE single point, with a search for lower electronic states, in the DFT code, 2 runs (128 atoms): 22 to 24 s each on one H200.", "r²SCAN relaxation, 14 runs (234 atoms): 188 to 850 s each on 16 vCPUs (AMD EPYC, AMD EPYC 9755, Intel Xeon).", "r²SCAN single point, with a search for lower electronic states, in the DFT code, 7 runs (234 atoms): 1,161 to 2,640 s each on 32 vCPUs (AMD EPYC, Intel Xeon).", "PBEsol single point, with a search for lower electronic states, in the DFT code, 3 runs (234 atoms): 38 to 64 s each on one H100.", "PBEsol single point, with a search for lower electronic states, in the DFT code (234 atoms): 530 s on 32 vCPUs (Intel Xeon).", "RPBE single point, with a search for lower electronic states, in the DFT code, 3 runs (234 atoms): 57 to 73 s each on one H100.", "RPBE single point, with a search for lower electronic states, in the DFT code (234 atoms): 902 s on 32 vCPUs (AMD EPYC).", "r²SCAN relaxation, in which at least one calculation stopped for want of memory: 857 s on 16 vCPUs (AMD EPYC).", "r²SCAN relaxation (234 atoms): 1,301 s on 32 vCPUs (Intel Xeon).", "r²SCAN relaxation, 8 runs (234 atoms): 64 to 101 s each on one H100."]}